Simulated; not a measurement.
{"formula": "Li8N2Se", "space_group": "I4_1md", "property": "point defect", "of": {"defect": "Se on N's site"}, "method": {"name": "DD-RSH-CAM supercell at one k-point, with the atoms held where r²SCAN left them after a search in PBEsol, and corrected for its size", "program": "VASP 6.6.1, with our DFT code for the band gap and the permittivities, and pydefect 0.10.1 for the correction"}, "notes": ["Charges from +1 to −1 were calculated, in a supercell of 88 atoms whose images lie 9.9 Å apart. There, at one mean-value k-point, away from Γ, VASP relaxed ten defect structures with PBEsol, and then, with r²SCAN, the best at each charge that the defect held. A relaxation stops, often at its first step in the second functional, once it is predicted to gain under 4 meV more in the first or 8 meV in the second, and that gain is counted. One that runs out of steps may have up to 50 meV left. The size correction (after Kumagai and Oba) uses a static permittivity of 18.5 to 18.6 by axis.", "Only the nearest neighbours are listed, so longer bonds may be left out.", "A shallow level's depth isn't the hybrid's own, since the model takes its mass and permittivity from the study in r²SCAN.", "The remaining notes are on the crystal's structure and ground state.", "The gap in r²SCAN is typically 20 to 30% too narrow, by our tests."], "caution": "Some of these results are doubtful; see the notes after them.", "structure": {"cell": {"a": 7.02, "c": 9.897}, "sites": [["Li", "4a", 0, 0, 0], ["Li", "4a", 0, 0, 0.4229], ["Li", "8b", 0, 0.1533, 0.1935], ["Li", "16c", 0.1881, 0.2353, 0.5584], ["N", "8b", 0, 0.2685, 0.3841], ["Se", "4a", 0, 0, 0.7349]], "relaxed_in": "r²SCAN", "starting_structure": "a calculated one from the Materials Project"}, "values": {"host_band_gap_eV": 3.73, "stable_charges": [1, 0], "transition_levels": [{"charges": "+1/0", "above_valence_band_eV": 3.72, "below_conduction_band_eV": 0.01, "kind": "shallow donor"}]}, "ground_state": {"method": "r²SCAN", "program": "our DFT code", "energy_above_hull_meV_per_atom": 0, "magnetic_order": "none"}, "notes_on_the_results": {"notes": ["VASP then ran DD-RSH-CAM on two of the defect's structures and on the perfect cell, with the atoms held. Those are the states that were stable in r²SCAN or might become so, and the hybrid hasn't tested any other charge. The valence-band top is the perfect cell's highest level, moved by r²SCAN's step from its k-point to the true top, and the gap of 3.7 eV is DD-RSH-CAM's by our DFT code. DD-RSH-CAM's share of exact exchange falls from 100% at short range to 20% at long range, which is the inverse of the crystal's electronic permittivity, and is half way between at 0.4 Å.", "As the Fermi level rises through the gap, the defect's charge goes from +1 to 0. (+1/0) is shallow: no deeper state of its electron was found, and a hydrogen-like model with a calculated band mass of 0.36 free-electron masses binds it by roughly 0.014 eV. No negative state was found to be stable in the gap.", "Counting from the valence-band top, the study from r²SCAN's energies, in HSE06's gap of 3.0 eV, has (+1/0) shallow, about 0.014 eV from the conduction-band bottom by a hydrogen-like model.", "At a charge of +1, it has 10 Li at 2.27 to 2.67 Å, where N had 9 Li at 1.92 to 2.18 Å, and 4 Li atoms have moved 0.6 to 0.8 Å off their sites.", "In DD-RSH-CAM some of the charge is in a band at a charge of 0, so that state is left out.", "At a charge of −1 the extra electrons spread widely from each of the search's usual starting structures that settled in PBEsol, whose conduction band lies too low. So four distorted starting structures were relaxed again at a k-point where that band lies 0.27 eV higher. None gave a settled structure with those electrons localised in the gap. A DX centre isn't ruled out.", "These further numbers aren't settled. A state at a charge of 0 isn't counted, since some of the charge is in a band. If it is counted, then by DD-RSH-CAM's own states, at +1 and 0, (+1/0) lies 0.16 eV inside the conduction band. The energy of so spread an electron depends on the cell. At its one k-point, the perfect crystal's lowest empty level lies 0.66 eV above the conduction-band bottom, and the electron gains up to 0.37 eV by exchange with itself."], "on_the_method": {"known_error": "This sort of defect wasn't checked systematically, but donors' levels deeper than 0.1 eV were 0.4 eV from measured ones on average, and anion vacancies' 0.2 eV."}}, "run_times": {"this_property": ["Our DFT code, r²SCAN DFPT permittivity and Born charges with their ground state (22 atoms, 75 k-points, further k-points of its own for the field's response): 12 s on 16 vCPUs (AMD EPYC).", "Our DFT code, RPA@r²SCAN dielectric matrix at one q-point with its ground state (22 atoms, 4 k-points, 1,017 empty bands, 150 eV screening cutoff): 38 s on 16 vCPUs (Intel Xeon).", "Our DFT code, DD-RSH-CAM single point (22 atoms, 75 k-points): 3.5 min on 16 vCPUs (Intel Xeon).", "Our DFT code, DD-RSH-CAM's screened stand-in single point with band energies (22 atoms, 75 k-points, bands at 4 k-points): 2.9 min on 16 vCPUs (Intel Xeon).", "Our DFT code, r²SCAN single point (22 atoms, 75 k-points): 10 s on 4 vCPUs (Intel Xeon).", "Our DFT code, HSE06 single point with band energies (22 atoms, 75 k-points, bands at 4 k-points): 1.8 min on 16 vCPUs (Intel Xeon).", "Our DFT code, r²SCAN single point with band energies (22 atoms, 75 k-points, bands at 4 k-points): 12 s on 4 vCPUs (Intel Xeon).", "Our DFT code, r²SCAN DFPT Γ-point phonons, permittivity and Born charges with their ground state (22 atoms, 75 k-points, further k-points of its own for the field's response): 41 s on 16 vCPUs (AMD EPYC).", "pydefect, finite-size charge corrections, 10 runs: 2 to 4 s each on 4 vCPUs, summing to 31 s.", "Its runs, timed or not, include those on the perfect crystal, and the semilocal search for the defect's structures."]}}